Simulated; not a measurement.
{"formula": "K2Cu2NpS4", "space_group": "C2/m", "property": "band gap", "method": {"name": "HSE06, without phonons or spin–orbit coupling", "program": "dft", "known_error": "We have no test on such magnets, and in our tests on four magnetic dioxides of actinides HSE06 missed the measured gap by 0.3 eV on average."}, "notes": ["The least direct gap is taken within one spin.", "HSE06 with spin–orbit coupling isn't set up here for magnets.", "Spin–orbit coupling, which is left out, splits a partly filled f shell, and may change this gap markedly.", "Coordinates of k are in the reciprocal axes of the conventional cell.", "The remaining notes are on the crystal's structure and ground state.", "A partly filled 5f shell has several states in r²SCAN, and a calculation can end in one that is up to 0.1 eV per atom above the lowest, with another gap and another ranking of the magnetic orders.", "The ground state's moments on neptunium are the spins alone, without the orbital moments that spin–orbit coupling brings. The real moments on neptunium, and their order, may be quite different, or they may vanish.", "r²SCAN puts the filled 5f levels of neptunium too high and the empty ones too low, so the real gap may be much wider than r²SCAN's.", "r²SCAN can choose the wrong magnetic order, or give one to a crystal that really has none."], "caution": "The crystal's structure or ground state is in some doubt; see the notes after the results.", "structure": {"cell": {"a": 14.307, "b": 3.946, "c": 7.553, "beta": 109.97}, "sites": [["K", "4i", 0.1361, 0, 0.5631], ["Cu", "4i", 0.3186, 0, 0.0135], ["Np", "2a", 0, 0, 0], ["S", "4i", 0.1997, 0, 0.1716], ["S", "4i", 0.478, 0, 0.2329]], "relaxed_in": "r²SCAN", "starting_structure": "a calculated one from the Alexandria database"}, "values": {"band_gap_eV": 1.48, "gap_type": "indirect", "valence_top_at": "Γ", "conduction_bottom_at": "zone-boundary point k = (1, 0, 0)", "least_direct_gap_eV": 1.69, "least_direct_gap_at": "zone-boundary point k = (1, 0, 0)", "band_gap_with_spin_orbit_eV": null}, "ground_state": {"method": "r²SCAN", "program": "dft", "energy_above_hull_meV_per_atom": 0, "band_gap_eV": 0.54, "band_gap_with_spin_orbit_eV": 0.51, "magnetic_order": "ferromagnetic", "kind_of_order_is_decided_in_this_method": false}, "notes_on_the_results": {"notes": ["Both edges belong to the majority spin.", "The remaining notes are on the crystal's structure and ground state.", "The magnetic order is undecided, since the lowest states are too close to rank with confidence."]}, "run_times": {"this_property": ["HSE06 single point with band energies, 2 runs (9 atoms, 36 k-points, bands at 4 k-points, spin-polarised): 3.8 to 4.3 min each on 16 vCPUs (Intel Xeon).", "PBEsol+U single point, 2 runs (9 atoms, 16 k-points, spin-polarised): 13 to 88 s each on 4 vCPUs (Intel Xeon).", "PBEsol+U search for the lowest filling of the orbitals (9 atoms, 16 k-points, spin-polarised, light settings): 65 s on 4 vCPUs (Intel Xeon).", "Together these used 2.4 vCPU-hours."]}}